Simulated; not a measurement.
{"formula": "Ba3Bi(BO3)3", "space_group": "R-3", "property": "refractive index and optical absorption", "method": {"name": "r²SCAN with spin–orbit coupling, by independent particles, with the shift that would give HSE06's gap without the coupling, and without excitons, local fields or phonons", "program": "dft", "known_error": "In our tests it missed 15 measured gaps of compounds of Tl, Pb or Bi by 0.4 eV on average, mostly too low, and eight refractive indices were 4% too high."}, "notes": ["Each transition is smeared by 0.1 eV, which limits how well an onset is placed.", "The remaining notes are on the crystal's structure and ground state.", "With spin–orbit coupling a gap in r²SCAN is usually too narrow, so it needn't be nearer the real one than the gap without."], "structure": {"cell": {"a": 12.983, "c": 9.657}, "sites": [["Ba", "18f", 0.0394, 0.4667, 0.3074], ["Bi", "3a", 0, 0, 0], ["Bi", "3b", 0, 0, 0.5], ["B", "18f", 0.0576, 0.1968, 0.2381], ["O", "18f", 0.0058, 0.2569, 0.1839], ["O", "18f", 0.0386, 0.879, 0.1554], ["O", "18f", 0.0535, 0.1775, 0.3804]], "relaxed_in": "r²SCAN", "starting_structure": "a guess, made by putting other elements into another crystal's structure, and relaxing or resizing it with learned potentials"}, "values": {"refractive_index_at_long_wavelengths": 1.89, "electronic_permittivity": 3.58, "refractive_index_at_589_nm": 1.94, "refractive_index_at_589_nm_by_polarisation": {"across c": 1.92, "along c": 1.97}, "birefringence_at_long_wavelengths": 0.038, "birefringence_at_589_nm": 0.047, "abbe_number": 26, "onset_of_direct_absorption_at_1_per_μm_eV": 3.95, "onset_above_band_gap_eV": 0.01, "onset_of_direct_absorption_at_10_per_μm_eV": 4.18, "direct_absorption_at_589_nm_per_μm": 0, "efficiency_of_an_ideal_solar_cell_0.5_μm_thick_by_direct_absorption_percent": 0.0}, "ground_state": {"method": "r²SCAN", "program": "dft", "energy_above_hull_meV_per_atom": 0, "magnetic_order": "none"}, "notes_on_the_results": {"notes": ["Every transition is moved up by 0.80 eV, which without the coupling would make the least direct gap 4.65 eV, as in HSE06. The coupling narrows r²SCAN's least direct gap by 0.69 eV, to 3.15 eV, which the shift makes 3.95 eV. It narrows r²SCAN's band gap by 0.68 eV, and the same change turns the 4.63 eV in HSE06 into 3.94 eV.", "All polarisations reach 1 per μm together, at 3.95 eV.", "Up to 11 eV, the mean ε₂, smoothed, has peaks of 1.6 at 4.4 eV, 2.7 at 6.0 eV and 3.5 at 10.3 eV.", "Without the coupling, by the same functional and shift, absorption would reach 1 per μm at 4.65 eV, which is 0.02 eV above its band gap of 4.63 eV; the spread between polarisations would be 0.30 eV; the index at 589 nm would be 1.91; the Abbe number would be 34.2; a film's efficiency would be 0.0%.", "The remaining notes are on the crystal's structure and ground state.", "Without spin–orbit coupling, a wide gap in r²SCAN of an oxide of Bi is typically within about 10% of the measured edge of absorption."]}, "run_times": {"this_property": ["HSE06 single point with band energies (32 atoms, 3×3×3 k-mesh, bands at 4 k-points): 61 s on 16 vCPUs (AMD EPYC).", "r²SCAN+SOC single point with band energies (32 atoms, 3×3×3 k-mesh, with a search for the band edges over many further k-points): 26 s on 16 vCPUs (AMD EPYC).", "r²SCAN+SOC single point with independent-particle optics (32 atoms, 3×3×3 k-mesh, 9×9×9 k-mesh for the optics, 258 empty bands): 57 min on 32 vCPUs (AMD EPYC).", "r²SCAN single point with independent-particle optics, 2 runs (32 atoms, 129 empty bands): 4.4 min (3×3×3 k-mesh, 9×9×9 k-mesh for the optics) and 7.7 min (54 k-points) on 16 vCPUs (AMD EPYC).", "Together these used 34 vCPU-hours."]}}